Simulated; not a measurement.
{"formula": "AgSiF5", "space_group": "C2/c", "property": "surface energy and band edges", "of": {"face": "(0 1 0)", "termination": "2 F, with Ag at 0.30 Å beneath it as cut"}, "method": {"name": "r²SCAN on a slab, with HSE06 for the band edges that are marked so", "program": "dft", "known_error": "In our tests on ten faces, ionisation energies were on average 0.4 eV off in HSE06 and 0.8 in r²SCAN, and up to 1.1 and 1.7 too low (MgO), and seven faces' affinities 0.3 and 0.4 eV off on average, and up to 0.9 and 1.2; the surface energy is untested."}, "notes": ["The cut breaks 9.9 Ag–F (2.53 Å) bonds per nm², for the two new faces together.", "The slab is bare and stoichiometric. A learned potential (PET-OMat) chose its cut and starting positions, from which r²SCAN relaxed it, with its middle held. A reconstruction may have been missed.", "The remaining notes are on the crystal's structure and ground state.", "r²SCAN puts Cu's and Ag's filled d levels too high, so such a compound's gap is typically 1 to 2 eV too narrow, and can close."], "caution": "Some of these results are doubtful; see the notes after them.", "structure": {"cell": {"a": 8.318, "b": 9.614, "c": 6.024, "beta": 126.26}, "sites": [["Ag", "4e", 0, 0.1259, 0.25], ["Si", "4c", 0.25, 0.25, 0], ["F", "4e", 0, 0.6926, 0.25], ["F", "8f", 0.1702, 0.095, 0.0164], ["F", "8f", 0.236, 0.3051, 0.2495]], "relaxed_in": "r²SCAN", "starting_structure": "a calculated one from the Alexandria database", "slab": {"atoms": 70, "thickness_A": 24.0, "surface_cell": {"a": 6.02, "b": 6.8, "gamma": 99.3}}}, "values": {"surface_energy_J_per_m2": 0.14, "ionisation_energy_eV": 7.31, "electron_affinity_eV": 3.61, "ionisation_energy_hse06_eV": 8.47, "electron_affinity_hse06_eV": 3.17, "gap_at_face_eV": 3.7, "tensile_surface_stress_averaged_over_directions_N_per_m": 0.2, "outer_atoms_move_out_from_slab_middle_A": {"F": -0.04}}, "ground_state": {"method": "r²SCAN", "program": "dft", "energy_above_hull_meV_per_atom": 20, "magnetic_order": "none"}, "notes_on_the_results": {"notes": ["The face is weakly bound and r²SCAN lacks long-range dispersion forces, so its surface energy may be too low."]}, "run_times": {"this_property": ["The learned potential PET-OMat, first guess at the structure, which DFT may not use (14 atoms): 10 s on 4 vCPUs (AMD EPYC).", "The learned potential PET-OMat, screening and relaxations of candidate slabs, 3 runs (at most 128 atoms): from 86 s (1 face) to 9.6 min (12 faces) on 16 vCPUs (AMD EPYC), summing to 14 min.", "r²SCAN relaxation in a fixed cell, 8 runs (9 k-points, cell with vacuum): from 24 s (28 atoms, 6 steps) to 81 s (56 atoms, 16 steps) on 16 vCPUs, summing to 5.2 min.", "r²SCAN single point, 10 runs (cell with vacuum): from 7 s (28 atoms, 16 k-points) to 42 s (42 atoms, 16 k-points) on 16 vCPUs, summing to 4.3 min.", "r²SCAN single point, 7 runs: from 16 s (14 atoms, 80 k-points) to 43 s (42 atoms, 4 k-points, cell with vacuum) on 4 vCPUs (Intel Xeon), summing to 3.2 min.", "r²SCAN single point with band energies, 4 runs (bands at 20 k-points, cell with vacuum): from 35 s to 89 s (both of those: 42 atoms, 16 k-points) on 16 vCPUs, summing to 4.0 min.", "r²SCAN single point with band energies, 2 runs (14 atoms, bands at 1 k-point): 7 s (3×3×3 k-mesh) and 8 s (36 k-points) on 4 vCPUs (Intel Xeon).", "HSE06 single point with band energies (14 atoms, 3×3×3 k-mesh, bands at 2 k-points): 9 s on 16 vCPUs (Intel Xeon).", "HSE06 single point, 4 runs (4 k-points, cell with vacuum): from 26 s (28 atoms) to 42 s (42 atoms) on 16 vCPUs (Intel Xeon), summing to 2.3 min.", "Together these used 8.1 vCPU-hours.", "These runs were for 4 cuts of its faces together."]}}